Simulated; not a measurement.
{"formula": "Ru2NbAl", "space_group": "P4/mmm", "property": "orbital make-up of the electronic states", "method": {"name": "r²SCAN, with Löwdin's projections of the states", "program": "our DFT code", "known_error": "In our tests on 61 crystals, our DFT code and VASP agreed within 0.05 eV on a centre and 1 point on a share nine times in ten, but another choice of orbitals often changes a share by 10 to 60% of itself, and typically moves a centre by 0.1 eV, or by 0.3 for an early metal's d and 0.7 for a metal's p."}, "notes": ["Our DFT code projects the states on free atoms' orbitals, made orthogonal by Löwdin's method, and our own script averages over energy, so counts and shares are approximate.", "A shell's centre is the mean energy of the middle 80% of its filled states, over all its element's atoms, and its marks are the means around their 10% and 90% points. Its count includes its share of the bonds, so a formally empty shell has one too.", "Energies are from the Fermi level, and states are counted down to −12 eV, or −17 for Nb 4d and Al 3p. A shell may have gaps between its marks, so its centre is a mean and needn't be a level. Weight in a distant band can pull a mark far out, and the centre too.", "Densities of states are of both spins, and are converged to about 5%, except beside narrow peaks and in dips. Those at the Fermi level are averaged over about 0.1 eV, so beside a steep edge they take in its tail.", "The rest of the states lies in shells that aren't named, such as most elements' outer s, or in no orbital, as between the atoms. Most metals' empty p shells aren't projected on, so their neighbours' counts and shares take in part of that weight."], "structure": {"cell": {"a": 4.307, "c": 3.134}, "sites": [["Ru", "2e", 0, 0.5, 0.5], ["Nb", "1a", 0, 0, 0], ["Al", "1c", 0.5, 0.5, 0]], "relaxed_in": "r²SCAN", "starting_structure": "a calculated one from the Open Quantum Materials Database"}, "values": {"filled_shells": {"Ru 4d": {"electrons_per_atom": 7.4, "centre_eV": -2.98, "lower_mark_eV": -5.1, "upper_mark_eV": -1.2}, "Nb 4d": {"electrons_per_atom": 4.0, "centre_eV": -3.67, "lower_mark_eV": -5.6, "upper_mark_eV": -1.4}, "Al 3p": {"electrons_per_atom": 2.2, "centre_eV": -3.73, "lower_mark_eV": -6.2, "upper_mark_eV": -1.3}}, "states_at_the_fermi_level_per_eV_per_atom": 0.13, "mean_states_per_eV_per_atom_in_ranges_from_the_fermi_level": {"−1.5 to 0 eV": 0.57, "−0.3 to 0 eV": 0.17, "0 to 0.3 eV": 0.12, "0 to 1.5 eV": 0.77}, "shares_at_the_fermi_level_percent": {"Ru 4d": 37, "Nb 4d": 34, "Al 3p": 7, "the rest": 22}, "states_at_the_fermi_level_per_eV_per_atom_of_its_element": {"Ru 4d": 0.1, "Nb 4d": 0.18, "Al 3p": 0.035}}, "ground_state": {"method": "r²SCAN", "program": "our DFT code", "energy_above_hull_meV_per_atom": 77, "magnetic_order": "none"}, "notes_on_the_results": {"notes": ["Within 1.5 eV of the Fermi level the density of states, per eV and atom and averaged over about 0.1 eV, is highest (1.69) at the upper end of that range. Within 1.5 eV of the Fermi level it is lowest (0.12) at +0.10 eV.", "The remaining notes are on the crystal's structure and ground state.", "The crystal lies 77 meV per atom above another structure of this formula, a measured one (COD 1523383) in space group Fm-3m."]}, "run_times": {"this_property": ["Our DFT code, r²SCAN single point with density of states (4 atoms, 704 k-points, 4,725-point k-mesh for the density of states): 35 s on 4 vCPUs (Intel Xeon)."]}}